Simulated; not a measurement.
{"formula": "Ca2SiO4", "space_group": "P2_1/c", "property": "Seebeck coefficient against doping and temperature", "of": {"carriers": "electrons"}, "method": {"name": "Boltzmann equation at a constant relaxation time, on HSE06's bands with spin–orbit coupling, as our own script fitted them to its levels and r²SCAN's", "program": "The DFT code and BoltzTraP2 26.3.1", "known_error": "In our only tests with gaps over 1 eV in r²SCAN, on three oxides and TiCoSb, whose gaps reach 2.2 eV, it fell short of all 14 measured coefficients, typically by a third. Our checks add no k-points between the lines that a note describes, so a value can occasionally be off by several times what they show, above all where many bands cross near an edge, as in a supercell."}, "notes": ["Each mass is that of one parabolic band with as many electrons and the same conductivity or Seebeck coefficient.", "The values without an axis are for grains of all orientations side by side. In so low a symmetry the axes are the conductivity's principal ones, which are found anew at each doping and temperature.", "While one sign of carrier conducts, the coefficient depends on how the relaxation time changes with energy, and not on its length. The second set of values has scattering in proportion to the density of states, which in doped crystals missed measurements by more, nearly always falling short, and sometimes had the wrong sign.", "The highest power factor is sought among the dopings of 10¹⁷ to 10²¹ per cm³ that give the coefficient the carriers' own sign, and leave the Fermi level within 0.5 eV of the gap.", "Doping only moves the Fermi level in the static crystal's bands, which is crude at 10²¹ per cm³. Phonon drag and polarons are left out, and whether the crystal can be so doped or so heated isn't calculated.", "The remaining notes are on the crystal's structure and ground state.", "A real form can lie above another if it is made at high pressure or temperature. DFT can also misrank two forms, as r²SCAN puts rutile above anatase, and hcp Co above bcc.", "The gap in r²SCAN is typically 20 to 30% too narrow, by our tests."], "caution": "Some of these results are doubtful; see the notes after them.", "values": {"net_doping_per_cm3": [1e+18, 1e+19, 1e+20, 1e+21], "seebeck_coefficient_microvolt_per_K": {"300 K": [-396, -207, -65, null], "600 K": [-487, -292, -120, null], "900 K": [-541, -344, -161, null]}, "seebeck_coefficient_with_scattering_by_density_of_states_microvolt_per_K": {"300 K": [-350, -164, -41, null], "600 K": [-438, -244, -80, null], "900 K": [-489, -293, -114, null]}, "seebeck_coefficient_by_axis_microvolt_per_K": {"best conducting": {"300 K": [-396, -207, -66, null], "600 K": [-488, -293, -121, null], "900 K": [-543, -347, -165, null]}, "second": {"300 K": [-396, -206, -65, null], "600 K": [-487, -292, -119, null], "900 K": [-540, -343, -159, null]}, "third": {"300 K": [-397, -207, -65, null], "600 K": [-487, -292, -118, null], "900 K": [-539, -343, -159, null]}}, "conductivity_over_relaxation_time_1e18_per_ohm_m_s": {"300 K": [0.058, 0.58, 5.5, null], "600 K": [0.056, 0.56, 5.3, null], "900 K": [0.054, 0.53, 5.1, null]}, "conductivity_over_relaxation_time_by_axis_1e18_per_ohm_m_s": {"best conducting": {"300 K": [0.062, 0.61, 5.8, null], "600 K": [0.059, 0.59, 5.7, null], "900 K": [0.057, 0.57, 5.5, null]}, "second": {"300 K": [0.058, 0.57, 5.4, null], "600 K": [0.055, 0.55, 5.2, null], "900 K": [0.053, 0.52, 5.0, null]}, "third": {"300 K": [0.056, 0.55, 5.2, null], "600 K": [0.053, 0.53, 5.1, null], "900 K": [0.051, 0.51, 4.8, null]}}, "fermi_level_above_the_conduction_band_bottom_eV": {"300 K": [-0.05, 0.02, 0.16, null], "600 K": [-0.16, -0.04, 0.14, null], "900 K": [-0.29, -0.11, 0.12, null]}, "conductivity_mass_in_electron_masses": {"300 K": [0.48, 0.49, 0.51, null], "600 K": [0.5, 0.51, 0.53, null], "900 K": [0.53, 0.53, 0.55, null]}, "seebeck_mass_in_electron_masses": {"300 K": [0.47, 0.47, 0.48, null], "600 K": [0.48, 0.48, 0.48, null], "900 K": [0.48, 0.48, 0.49, null]}, "highest_power_factor_over_relaxation_time_1e10_W_per_m_K2_s": {"300 K": 2.8, "600 K": 7.7, "900 K": 13}, "doping_at_that_power_factor_per_cm3": {"300 K": 3e+19, "600 K": 8e+19, "900 K": 1e+20}, "seebeck_coefficient_at_that_power_factor_microvolt_per_K": {"300 K": -130, "600 K": -137, "900 K": -143}, "gap_of_these_bands_eV": 6.64}, "structure": {"cell": {"a": 5.505, "b": 6.738, "c": 10.387, "beta": 117.03}, "sites": [["Ca", "4e", 0.017, 0.0023, 0.2985], ["Ca", "4e", 0.2952, 0.6562, 0.5688], ["Si", "4e", 0.3494, 0.2184, 0.5817], ["O", "4e", 0.1499, 0.1679, 0.1375], ["O", "4e", 0.2752, 0.1704, 0.9271], ["O", "4e", 0.2755, 0.5138, 0.0583], ["O", "4e", 0.3287, 0.7501, 0.3066]], "relaxed_in": "r²SCAN", "starting_structure": "a measured one from the Crystallography Open Database"}, "ground_state": {"method": "r²SCAN", "program": "dft", "energy_above_hull_meV_per_atom": 14, "magnetic_order": "none"}, "notes_on_the_results": {"notes": ["The bands are r²SCAN's, corrected by a fit to HSE06's own levels at 36 k-points. Near the edges the fit misses a point that is left out of it by about 2 meV, on average.", "The bands have a gap of 6.64 eV, against a gap of 5.64 eV in r²SCAN with spin–orbit coupling.", "Within 0.3 eV of their bottom, the conduction bands have minima at Γ (one valley).", "The sums count the calculated bands' states within 1.2 eV of the band edges, with BoltzTraP2's limit on the Fermi function's argument (fd._FD_XMAX) set to 60. For the second set, our script finds the mean squared velocity at each energy in bins of 0.005 meV, on up to eight randomly shifted k-meshes.", "BoltzTraP2 interpolated the bands from 423 k-points that symmetry leaves distinct, and misses further points near the edges by about 1 meV. The crystal's lattice planes lie up to 9.3 Å apart, so each k-point near a band edge was put on a line of 12 across the zone, at right angles to those planes. As a check, the sums were repeated with lines of half as many, and with a Fourier series that is smoother from one line to the next, each time with other random shifts. That changes the given tables of Seebeck coefficients and conductivities by 3% or less, with a coefficient's size taken as at least 86 μV/K and at most 500.", "A null Seebeck coefficient at one doping is where the Fermi level would lie over 0.5 eV beyond the gap, which wasn't calculated.", "The remaining notes are on the crystal's structure and ground state.", "The crystal lies 14 meV per atom above another structure of this formula, a measured one (COD 9014595) in space group Pnma."]}, "run_times": {"this_property": ["r²SCAN+SOC single point with band energies, 10 runs (28 atoms, 30 k-points): from 14 s (bands at 6 k-points) to 8.3 min (bands at 77 k-points) on 16 vCPUs, summing to 17 min.", "Gaussian-process model of a hybrid's correction to the bands, 3 runs: 2 s each on 4 vCPUs (Intel Xeon), summing to 6 s.", "HSE06+SOC single point with band energies, 3 runs (28 atoms, 12 k-points, light settings): from 1.7 min (bands at 9 k-points) to 2.6 min (bands at 12 k-points) on 32 vCPUs (AMD EPYC), summing to 6.2 min.", "BoltzTraP2, band interpolation and Boltzmann transport, 3 runs (28 atoms, 21 bands): from 24 s to 27 s (both of those: 423 irreducible k-points) on 4 vCPUs (AMD EPYC), summing to 78 s.", "BoltzTraP2, band interpolation and search for valleys (28 atoms, 21 bands, 120 irreducible k-points): 2 s on 4 vCPUs (AMD EPYC).", "Together these used 7.8 vCPU-hours."]}}